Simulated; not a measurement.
{"formula": "SrCaRhGa", "space_group": "R3m", "property": "plasma frequency and Fermi velocity", "method": {"name": "r²SCAN+rVV10", "program": "The DFT code and BoltzTraP2 26.3.1", "known_error": "In our tests on 28 metals, its plasma frequencies missed the measured ones by 13% in the median and were mostly too high, most of all in the magnets Fe and FeSn, at 1.7 and 2.6 times the measured."}, "notes": ["BoltzTraP2 interpolated the bands from 1404 irreducible k-points. The sums over the Fermi surface are at 300 K, without spin–orbit coupling. The plasma frequency is Drude's, unscreened. All electrons are taken to have one mean free path λ, which isn't calculated. Correlations that make electrons heavier are left out."], "values": {"plasma_frequency_eV": 4.02, "rms_fermi_velocity_1e5_m_per_s": 5.35, "resistivity_times_mean_free_path_1e-16_ohm_m2": 17.2, "lowest_plasma_frequency_eV": 3.49, "highest_plasma_frequency_eV": 4.27, "resistivity_times_mean_free_path_along_best_axis_1e-16_ohm_m2": 16.1, "resistivity_times_mean_free_path_along_worst_axis_1e-16_ohm_m2": 19.9}, "structure": {"cell": {"a": 4.249, "c": 23.137}, "sites": [["Sr", "3a", 0, 0, 0], ["Ca", "3a", 0, 0, 0.1739], ["Rh", "3a", 0, 0, 0.4252], ["Ga", "3a", 0, 0, 0.7594]], "relaxed_in": "r²SCAN+rVV10", "starting_structure": "a calculated one from the Alexandria database"}, "ground_state": {"method": "r²SCAN+rVV10", "program": "dft", "energy_above_hull_meV_per_atom": 60, "magnetic_order": "none"}, "notes_on_the_results": {"notes": ["The plasma frequency is 4.27 eV in the ab plane and 3.49 along c, with a root mean square of 4.02. On their own k-mesh, these sums have 0.65 states per eV and atom at the Fermi level.", "The resistivity times λ is 16.1 × 10⁻¹⁶ Ω m² in the ab plane and 19.9 along c, with a harmonic mean of 17.2."]}, "run_times": {"this_property": ["r²SCAN+rVV10 single point with band energies, 2 runs (4 atoms, 400 k-points): 14 s (bands at 80 k-points) and 22 s (bands at 213 k-points) on 4 vCPUs (AMD EPYC).", "r²SCAN+rVV10 single point with band energies, 5 runs (4 atoms, 400 k-points): from 8 s (bands at 320 k-points) to 19 s (bands at 1,404 k-points) on 16 vCPUs (AMD EPYC), summing to 57 s.", "BoltzTraP2, band interpolation and Boltzmann transport, 4 runs (4 atoms, 3 bands): from 6 s (80 irreducible k-points) to 13 s (1,404 irreducible k-points) on 4 vCPUs (Intel Xeon), summing to 31 s.", "Together these used 20 vCPU-minutes."]}}